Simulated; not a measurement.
{"formula": "Ti4NiIr", "space_group": "P4/mmm", "property": "electric field gradients and quadrupole couplings", "method": {"name": "r²SCAN", "program": "our DFT code", "known_error": "These runs use's own PAW data, which differ from the ground state's."}, "notes": ["The gradients are for atoms at rest. Vzz is the tensor's principal value of largest size. A coupling is the size of eQVzz/h, for the isotope's tabulated quadrupole moment Q (Stone, IAEA, INDC(NDS)-0833, 2021). A site's number counts its element's sites in the structure's order.", "Spin–orbit coupling is left out, which can move the gradients at and beside Ir. In our tests it moved some heavy elements' by next to nothing, and Bi's in Bi₂Se₃ by over half."], "caution": "Some of these results are doubtful; see the notes after them.", "structure": {"cell": {"a": 3.032, "c": 9.709}, "sites": [["Ti", "2g", 0, 0, 0.3348], ["Ti", "2h", 0.5, 0.5, 0.1543], ["Ni", "1a", 0, 0, 0], ["Ir", "1d", 0.5, 0.5, 0.5]], "relaxed_in": "r²SCAN", "starting_structure": "a calculated one from the Open Quantum Materials Database"}, "values": {"sites": {"Ti1": {"Vzz_1e21_V_per_m2": 0.81, "asymmetry": 0.0, "isotope": "49Ti", "quadrupole_coupling_size_MHz": 4.83, "highest_NQR_line_MHz": 1.03}, "Ti2": {"Vzz_1e21_V_per_m2": 2.69, "asymmetry": 0.0, "isotope": "49Ti", "quadrupole_coupling_size_MHz": 16.1, "highest_NQR_line_MHz": 3.45}, "Ni": {"Vzz_1e21_V_per_m2": -1.62, "asymmetry": 0.0, "isotope": "61Ni", "quadrupole_coupling_size_MHz": 6.34, "highest_NQR_line_MHz": 3.17}, "Ir": {"Vzz_1e21_V_per_m2": -8.03, "asymmetry": 0.0, "Vzz_axis": "along c", "isotope": "191Ir", "quadrupole_coupling_size_MHz": 158, "highest_NQR_line_MHz": 79.2}}}, "ground_state": {"method": "r²SCAN", "program": "our DFT code", "energy_above_hull_meV_per_atom": 22, "magnetic_order": "none"}, "notes_on_the_results": {"notes": ["By Löwdin's projections in our DFT code, Ir's d orbitals hold 8.01 electrons, and dxy + dx²−y² − (dxz + dyz)/2 − dz² is +0.04, with z along the axis of Vzz. These counts move charge from anions to cations, so they compare only between sites with like neighbours, and to about 0.03 electron. A positive imbalance makes Vzz more positive, but uneven p orbitals, which aren't counted, often outweigh it.", "The gradient at Ir is less sure than the known error says.", "The gradient at Ni is less sure than the known error says. In our repeats of gradients over 0.3 × 10²¹ V/m² that passed our other checks, our DFT code's and VASP's sizes differed by over a quarter at 17 of 48 sites of Ni, against 4% of the sites of most other elements.", "At Ti1, Ti2 and Ni, a coarser mesh of k-points may change the gradient by up to a quarter, or by 0.04 × 10²¹ V/m² where it is small."]}, "run_times": {"this_property": ["Our DFT code, r²SCAN single point with electric field gradients (6 atoms, 4,332 k-points): 39 s on 4 vCPUs (Intel Xeon).", "Our DFT code, r²SCAN single point with electric field gradients on a coarser k-mesh as a check (6 atoms, 2,048 k-points): 43 s on 4 vCPUs (Intel Xeon).", "Our DFT code, r²SCAN single point (6 atoms, 972 k-points): 17 s on 4 vCPUs (AMD EPYC).", "Together these used 6.6 vCPU-minutes."]}}